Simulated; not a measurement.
{"formula": "CeSCl", "space_group": "Pbca", "property": "refractive index and optical absorption", "method": {"name": "r²SCAN+rVV10 by independent particles, moved to HSE06's gap, without excitons, local fields, phonons or spin–orbit coupling", "program": "dft", "known_error": "We have no test on magnets, and in our tests on 54 other crystals with direct gaps over 1.2 eV, it missed the refractive index measured below the gap by 3% on average."}, "notes": ["Spin–orbit coupling, which is left out, splits a partly filled f shell, and may change the gap and this spectrum markedly.", "The onsets share the error of HSE06's gap. We have no test on such magnets, and in our tests on 44 magnetic insulators of 3d metals HSE06 missed the measured gap by 0.7 eV on average.", "The remaining notes are on the crystal's structure and ground state.", "r²SCAN leaves the 4f electron of trivalent Ce at the Fermi level, which can make an insulator a metal. A partly filled 4f shell has several states in r²SCAN, and a calculation can end in one that is up to 0.1 eV per atom above the lowest.", "Beside the open 4f shell of trivalent Ce, Eu or Yb, the gap in r²SCAN+rVV10 usually opens at the 4f levels, and was 4 to 8 times too narrow in our tests on five oxides.", "r²SCAN+rVV10 can choose the wrong magnetic order, or give one to a crystal that really has none."], "caution": "Some of these results are doubtful; see the notes after them.", "values": {"refractive_index_at_long_wavelengths": 2.06, "electronic_permittivity": 4.23, "refractive_index_at_589_nm": 2.12, "refractive_index_at_589_nm_by_polarisation": {"along a": 2.17, "along b": 2.04, "along c": 2.15}, "birefringence_at_long_wavelengths": 0.106, "birefringence_at_589_nm": 0.13, "abbe_number": 20, "onset_of_direct_absorption_at_1_per_μm_eV": 3.1, "onset_above_band_gap_eV": 0.0, "onset_of_direct_absorption_at_10_per_μm_eV": 5.08, "direct_absorption_at_589_nm_per_μm": 0, "efficiency_of_an_ideal_solar_cell_0.5_μm_thick_by_direct_absorption_percent": 3.2}, "structure": {"cell": {"a": 6.849, "b": 13.474, "c": 6.967}, "sites": [["Ce", "8c", 0.2412, 0.0994, 0.0359], ["S", "8c", 0.0008, 0.0253, 0.7426], ["Cl", "8c", 0.1312, 0.7125, 0.3767]], "relaxed_in": "r²SCAN+rVV10", "starting_structure": "a calculated one from the Materials Project"}, "ground_state": {"method": "r²SCAN+rVV10", "program": "dft", "energy_above_hull_meV_per_atom": 16, "magnetic_order": "ferromagnetic", "kind_of_order_is_decided_in_this_method": false}, "notes_on_the_results": {"notes": ["Every transition is moved up by 2.34 eV, which makes the least direct gap 3.10 eV, as in HSE06. That is also its band gap.", "The transition across r²SCAN+rVV10's least direct gap, at Γ, is weak: its Kane energy 2|p|²/m is 0.05 eV, as a mean over polarisations (0.14 along a, 0.00 along b and 0.00 along c). That is summed over the 3 transitions within about 0.03 eV of the lowest. The first transition at that point whose mean Kane energy is 1 eV or more lies 2.27 eV higher.", "The polarisations' onsets lie close together: their spread, from where one reaches 1 per μm to where all do, is 0.06 eV.", "Up to 10 eV, the mean ε₂, smoothed by 0.1 eV, has peaks of 0.97 at 3.3 eV and 7.3 at 9.7 eV.", "Sunlight (AM1.5G) offers 1.3 mA/cm² above the band gap of 3.10 eV, of which a film 500 nm thick on a mirror, with no reflection at its front, absorbs 1.2. With only the radiative loss of a perfect absorber with that gap, a film's efficiency would be 3.2%. That is as uncertain as the absorption near the edge.", "The shift exceeds the gap that it corrects, so the strength of the absorption near the edge is uncertain. Where that absorption is strong, the index is uncertain too, even at long wavelengths. In a magnet one shift for all transitions is crude, and those within an ion's own shell, which colour many such crystals, are missing. r²SCAN+rVV10 misplaces the f levels of Ce, so the transitions from or to them are unreliable.", "The remaining notes are on the crystal's structure and ground state.", "Another structure of this formula, one built by analogy with a form of DySCl, in space group P2_1/c, lies 6 meV per atom below the crystal.", "The magnetic order is undecided, since the lowest states are too close to rank with confidence."]}, "run_times": {"this_property": ["HSE06 single point with band energies, with its SCF unconverged (24 atoms, 18 k-points, bands at 6 k-points, spin-polarised): 3.5 min on 32 vCPUs (Intel Xeon).", "HSE06 single point with band energies (24 atoms, 18 k-points, bands at 6 k-points, spin-polarised): 72 min on 32 vCPUs (Intel Xeon).", "r²SCAN+rVV10 single point with independent-particle optics, with its SCF unconverged, 2 runs (24 atoms, 64 k-points, 211 empty bands, spin-polarised): 2.8 to 15 min each on 16 vCPUs.", "r²SCAN+rVV10 single point with independent-particle optics, 2 runs (24 atoms, 64 k-points, spin-polarised): 8.0 min (1 k-point for the optics, 133 empty bands) and 30 min (211 empty bands, k·p interpolation between the k-points) on 32 vCPUs (Intel Xeon).", "Together these used 66 vCPU-hours."]}}